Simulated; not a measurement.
{"formula": "Zr", "space_group": "Ibam", "property": "Bader charges", "method": {"name": "r²SCAN, with Bader's analysis of the density", "program": "our DFT code", "known_error": "In our tests on over 100 crystals, our DFT code's and VASP's mean charges of an element differed by 0.01 e in the median, and by about 0.3 e at most, in perchlorates, where our DFT code's match a calculation with all the electrons."}, "notes": ["Sites are numbered by element in the order of the structure's list, and are given only where an element's atoms differ by 0.05 e or more.", "A Bader charge is not an oxidation state: in a salt it's usually smaller, and in an alloy it also counts how the atoms share the space.", "Our own script averages the atoms' charges, and gives any maximum of the density on a bond between two like atoms of a non-metal or metalloid to those atoms.", "Electrons between the atoms, as in an electride, count as an atom's unless the density has a maximum there."], "caution": "The crystal's structure or ground state is in some doubt; see the notes after the results.", "values": {"mean_charges_e": {"Zr": 0.0}, "charges_of_unlike_sites_e": {"Zr1": 0.24, "Zr2": -0.12}, "mean_basin_volumes_Å3": {"Zr": 23.5}}, "structure": {"cell": {"a": 5.459, "b": 8.304, "c": 6.211}, "sites": [["Zr", "4a", 0, 0, 0.25], ["Zr", "8j", 0.0813, 0.3226, 0]], "relaxed_in": "r²SCAN", "starting_structure": "a calculated one from the Materials Project"}, "ground_state": {"method": "r²SCAN", "program": "our DFT code", "energy_above_hull_meV_per_atom": 20, "magnetic_order": "none"}, "notes_on_the_results": {"notes": ["The remaining notes are on the crystal's structure and ground state.", "Started from a learned potential's guess instead, DFT relaxes the crystal into another form, with space group P6/mmm and 23.13 Å³ per atom, which is 20 meV per atom lower, and which the energy above the hull doesn't count.", "Another structure of this formula, a measured one (COD 9008523) in space group P6_3/mmc, lies 7 meV per atom below the crystal."]}, "run_times": {"this_property": ["Our DFT code, r²SCAN single point with Bader charges (6 atoms, 576 k-points): 29 s on 4 vCPUs (AMD EPYC)."]}}